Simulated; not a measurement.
{"subject": "Diffusion of Zr in place of Si, with one Si vacancy, along the Σ5 (310)[001] symmetric tilt boundary of CoSi2 (fluorite)", "series": ["Vacancies, alone or with a guest, diffusing along the Σ5 (310)[001] symmetric tilt boundary of CoSi2 (fluorite), in which the moving element changes", "Diffusion of Zr in place of Si, with one Si vacancy, along grain boundaries of CoSi2 (fluorite), in which the boundary changes"], "method": "Plane-wave PAW r²SCAN, at a cutoff of 510 eV, with no spin–orbit coupling, zero-point energy, tunnelling or entropy. The periodic cell has 174 sites and one defect, 8.4 Å from its images. Its size is fixed, as are the atoms at its second boundary, 12.4 Å away. The perfect crystal's cell has 96 sites, and meshes that are about as dense. A learned potential proposed the defect's forms and the hops between them, some of several atoms at once, within about 4.5 Å of the boundary. An optimiser of ours then relaxed on r²SCAN's forces the forms that might be lowest, and the forms and saddles of the lowest routes, aiming at 0.03 eV/Å, on 4 k-points and with a Gaussian smearing of 0.25 eV. Those runs had no spin. It passed by those of the host's hops that the potential, corrected by the case's DFT results, put about 0.3 eV or more under their route's top. Hops in which atoms pass from site to site in a ring round the cell, or that take an antisite about half its width from the rest of the defect, were left out. Each relaxed hop was traced from end to end, in steps that move no atom by more than about 1 Å, so a short one may have no points but its ends and its top. No frequencies were calculated. Each energy is a single point on 26 k-points, with a search for lower electronic states, extrapolated from a smearing of 0.15 eV. There the program solves a few k-points and interpolates to the rest, and the search's trials take a coarser mesh. The other methods are such single points on r²SCAN's deciding structures, on 26 k-points, scaled to their own volume of CoSi2: PBEsol (390 eV, lengths × 0.9993) and RPBE (390 eV, lengths × 1.0144). Lengths, charges and moments are r²SCAN's. A route is a chain of hops that carries Zr on without end, at least partly along the named direction, and its migration barrier is its highest point over that defect's lowest form. A guest and its vacancy or extra atom travel together, within about half the cell's width, so routes on which they part are left out. Of the host's atoms only Si was sent from site to site, so forms and routes with antisites weren't sought, though any that turned up count. They could raise or lower the barrier. Each migration barrier counts from the lowest state in its own cell, so where the boundary binds the mover it can have a higher one than the crystal and still carry more.", "known_errors": "In random cases without a gap, a second search, twice as hard and on another potential, changed the easiest direction's value by 0.03 eV on average (2% of the mean value), and by over 0.1 eV in 4 of 32, and the other direction's by 0.02 eV on average (1% of the mean value), and by over 0.1 eV in 3 of 32. In tests, mostly of metals' grain boundaries, a new search in a cell of about twice the area changed the easiest direction's value by 0.15 eV on average (8% of the mean value), and by over 0.1 eV in 7 of 12, and the other direction's by 0.13 eV on average (6% of the mean value), and by over 0.1 eV in 3 of 11. One ordered boundary or interface at 0 K isn't a real one, which is more disordered and has many routes. ", "lab_check": "Too few measurements could be compared to pass or fail our migration barriers in conducting compounds. The mean error of r²SCAN was 1.56 eV for 3 loosely measured activation energies of guests in films of TiN (205% of their size, with all of ours too high). Such measurements disagree widely, and a film may have open gaps between its grains.", "clean_boundary": {"method": "r²SCAN", "crystal": "fluorite", "sigma": 5, "disorientation_deg": 36.87, "energy_J_m2": 1.29, "excess_volume_A": 0.22, "roomiest_hole_radius_A": 2.49, "roomiest_hole_radius_in_the_bulk_A": 2.3, "repeat_in_coincidence_cells": 2, "found_by": "A search of 6,984 trials on interatomic potentials, ranked by the learned PET-MAD, varied the grains' slide, the boundary's number of atoms and its repeat, at the crystal's composition. r²SCAN relaxed the lowest candidates, and this is the lowest of those that ended soundly, or the simplest that ties with it. Another form lies within 3% of its energy."}, "doubts": ["At the boundary a lone Si vacancy's lowest form has antisites in r²SCAN. Those weren't sought systematically beside the guest, so the pair may be only metastable, and its values don't compare with that vacancy's.", "Some of these results are doubtful; see the notes after them."], "in_the_perfect_crystal": [{"defect": "Zr in place of Si, with one Si vacancy", "searched": {"PET-MAD": {"starts": 109, "forms": 20, "paths": 50}, "r²SCAN": {"forms": 4, "paths": 2, "further_tops_looked_at": 1}}, "forms": [{"form": "A", "Zr": {"neighbours_A": {"Co": [2.48, 2.54, 2.93, 2.93], "Si": [2.62, 2.62, 3.0, 3.01, 3.07, 3.07]}, "next_atom_beyond_those_A": 3.44, "Voronoi_volume_A3": 17.6, "from_the_nearest_Si_site_A": 1.5, "Bader_charge_e": 1.57}, "emptiest_Si_site_before_it_was_emptied": {"neighbours_A": {"Co": [2.3, 2.3, 2.3, 2.3], "Si": [2.66, 2.66, 2.66, 2.66, 2.66, 2.66]}, "next_atom_beyond_those_A": 3.76, "Voronoi_volume_A3": 13.5}, "nearest_atom_to_that_site_now_A": 1.51, "Zr_to_that_A": 1.51, "host_atoms_well_off_their_sites": 1, "over_the_lowest_form_eV": {"r²SCAN": 0.0}}, {"form": "B", "Zr": {"neighbours_A": {"Co": [2.34, 2.34]}, "next_atom_beyond_those_A": 2.65, "Voronoi_volume_A3": 17.3, "from_the_nearest_Si_site_A": 0.6, "Bader_charge_e": 1.57}, "emptiest_Si_site_before_it_was_emptied": {"neighbours_A": {"Co": [2.3, 2.3, 2.3, 2.3], "Si": [2.66, 2.66, 2.66, 2.66, 2.66, 2.66]}, "next_atom_beyond_those_A": 3.76, "Voronoi_volume_A3": 13.5}, "nearest_atom_to_that_site_now_A": 2.06, "Zr_to_that_A": 2.06, "over_the_lowest_form_eV": {"r²SCAN": 0.22}}, {"form": "C", "Zr": {"neighbours_A": {"Co": [2.49, 2.49, 2.53, 2.59], "Si": [2.68, 2.68, 2.71, 2.86, 2.87, 2.87]}, "next_atom_beyond_those_A": 3.35, "Voronoi_volume_A3": 15.9, "from_the_nearest_Si_site_A": 0.34, "Bader_charge_e": 1.54, "moment_muB": -0.03}, "emptiest_Si_site_before_it_was_emptied": {"neighbours_A": {"Co": [2.3, 2.3, 2.3, 2.3], "Si": [2.66, 2.66, 2.66, 2.66, 2.66, 2.66]}, "next_atom_beyond_those_A": 3.76, "Voronoi_volume_A3": 13.5}, "nearest_atom_to_that_site_now_A": 1.11, "Zr_to_that_A": 3.48, "host_atoms_well_off_their_sites": 1, "over_the_lowest_form_eV": {"r²SCAN": 0.75}}], "main_hops": [{"hop": 1, "between_forms": ["B", "B"], "atoms_that_move_A": [["Zr", 1.46]], "Zr_at_the_top": {"neighbours_A": {"Co": [2.33, 2.33]}, "next_atom_beyond_those_A": 3.01, "Voronoi_volume_A3": 17.9, "Bader_charge_e": 1.63}, "top_over_its_two_ends_eV": {"r²SCAN": [0.25, 0.25]}, "top_over_the_lowest_form_eV": {"r²SCAN": 0.48}}, {"hop": 2, "between_forms": ["B", "C"], "atoms_that_move_A": [["Si", 2.76], ["Co", 1.23]], "Si_at_the_top": {"neighbours_A": {"Co": [2.13, 2.16]}, "next_atom_beyond_those_A": 2.44, "Voronoi_volume_A3": 15.0, "Bader_charge_e": 0.57}, "top_over_its_two_ends_eV": {"r²SCAN": [1.75, 1.23]}, "top_over_the_lowest_form_eV": {"r²SCAN": 1.98}}], "lowest_route_in_any_direction": {"hops_in_a_repeat": 6, "repeat_A": 3.76, "highest_hop": 2, "migration_barrier_eV": {"r²SCAN": 1.98, "PBEsol": 1.9, "RPBE": 1.61}}}], "at_the_boundary": [{"defect": "Zr in place of Si, with one Si vacancy", "searched": {"PET-MAD": {"starts": 692, "forms": 467, "paths": 588}, "r²SCAN": {"forms": 58, "paths": 36, "further_tops_looked_at": 20}}, "forms": [{"form": "A", "Zr": {"height_A": 0.33, "neighbours_A": {"Co": [2.67, 2.78, 2.86, 2.95, 3.08, 3.34], "Si": [2.7, 2.77, 2.78, 2.81, 2.83, 2.93, 3.08, 3.11]}, "next_atom_beyond_those_A": 3.36, "Voronoi_volume_A3": 17.1, "from_the_nearest_Si_site_A": 1.08, "Bader_charge_e": 1.62}, "emptiest_Si_site_before_it_was_emptied": {"height_A": 0.07, "neighbours_A": {"Co": [2.33, 2.35, 2.37, 2.4], "Si": [2.46, 2.58, 2.67, 2.9, 2.9, 2.95]}, "next_atom_beyond_those_A": 3.34, "Voronoi_volume_A3": 13.3}, "nearest_atom_to_that_site_now_A": 1.58, "Zr_to_that_A": 1.58, "over_the_lowest_form_eV": {"r²SCAN": 0.0}}, {"form": "B", "Zr": {"height_A": 0.14, "neighbours_A": {"Co": [2.5, 2.55]}, "next_atom_beyond_those_A": 2.86, "Voronoi_volume_A3": 18.8, "from_the_nearest_Si_site_A": 1.09, "Bader_charge_e": 1.66}, "emptiest_Si_site_before_it_was_emptied": {"height_A": 1.15, "neighbours_A": {"Co": [2.25, 2.28, 2.49, 2.52], "Si": [2.38, 2.63, 2.64, 2.77, 2.79]}, "next_atom_beyond_those_A": 3.4, "Voronoi_volume_A3": 14.2}, "nearest_atom_to_that_site_now_A": 1.31, "Zr_to_that_A": 1.31, "over_the_lowest_form_eV": {"r²SCAN": 1.54}}, {"form": "C", "Zr": {"height_A": 1.13, "neighbours_A": {"Co": [2.5, 2.65, 2.96, 3.17, 3.22], "Si": [2.75, 2.79, 2.86, 2.86, 2.87, 2.9, 2.97, 3.14]}, "next_atom_beyond_those_A": 3.4, "Voronoi_volume_A3": 17.5, "from_the_nearest_Si_site_A": 1.11, "Bader_charge_e": 1.66}, "emptiest_Si_site_before_it_was_emptied": {"height_A": 1.17, "neighbours_A": {"Co": [2.21, 2.3, 2.38], "Si": [2.41, 2.56, 2.59, 2.6, 2.67, 2.79]}, "next_atom_beyond_those_A": 3.48, "Voronoi_volume_A3": 13.8}, "nearest_atom_to_that_site_now_A": 1.52, "Zr_to_that_A": 1.52, "host_atoms_well_off_their_sites": 1, "over_the_lowest_form_eV": {"r²SCAN": 1.77}}, {"form": "D", "Zr": {"height_A": 1.22, "neighbours_A": {"Co": [2.44, 2.64, 2.8, 3.06], "Si": [2.72, 2.85, 2.85, 2.86, 2.88, 2.94, 2.95]}, "next_atom_beyond_those_A": 3.18, "Voronoi_volume_A3": 17.5, "from_the_nearest_Si_site_A": 1.17, "Bader_charge_e": 1.63, "moment_muB": -0.02}, "emptiest_Si_site_before_it_was_emptied": {"height_A": 1.15, "neighbours_A": {"Co": [2.27, 2.28, 2.33, 2.62], "Si": [2.5, 2.55, 2.63, 2.64, 2.65, 2.79]}, "next_atom_beyond_those_A": 3.55, "Voronoi_volume_A3": 13.5}, "nearest_atom_to_that_site_now_A": 1.48, "Zr_to_that_A": 1.48, "over_the_lowest_form_eV": {"r²SCAN": 2.56}}, {"form": "E", "Zr": {"height_A": 1.03, "neighbours_A": {"Co": [2.44, 2.44, 2.49, 2.63], "Si": [2.62, 2.7, 2.71, 2.75, 2.76, 2.77]}, "next_atom_beyond_those_A": 3.4, "Voronoi_volume_A3": 15.2, "from_the_nearest_Si_site_A": 0.13, "Bader_charge_e": 1.53}, "emptiest_Si_site_before_it_was_emptied": {"height_A": 1.98, "neighbours_A": {"Co": [2.29, 2.31, 2.38, 2.5], "Si": [2.46, 2.59, 2.6, 2.61, 2.64, 2.69]}, "next_atom_beyond_those_A": 3.67, "Voronoi_volume_A3": 13.4}, "nearest_atom_to_that_site_now_A": 1.82, "Zr_to_that_A": 3.92, "over_the_lowest_form_eV": {"r²SCAN": 3.2}}], "main_hops": [{"hop": 1, "between_forms": ["E", "C"], "atoms_that_move_A": [["Si", 2.31], ["Zr", 1.08], ["Si", 0.84]], "Zr_at_the_top": {"height_A": 1.02, "neighbours_A": {"Co": [2.47, 2.47, 2.51, 2.72], "Si": [2.62, 2.73, 2.77, 2.77, 2.81, 2.83]}, "next_atom_beyond_those_A": 3.26, "Voronoi_volume_A3": 15.6, "Bader_charge_e": 1.55}, "top_over_its_two_ends_eV": {"r²SCAN": [0.17, 1.6]}, "top_over_the_lowest_form_eV": {"r²SCAN": 3.37}}, {"hop": 2, "between_forms": ["one that isn't listed", "one that isn't listed"], "atoms_that_move_A": [["Si", 3.87], ["Zr", 1.36]], "Zr_at_the_top": {"height_A": 1.4, "neighbours_A": {"Si": [2.65, 2.69, 2.73, 2.73, 2.76, 2.77, 2.8, 2.83], "Co": [2.76, 2.83, 2.84, 3.08, 3.21]}, "next_atom_beyond_those_A": 3.44, "Voronoi_volume_A3": 16.2, "Bader_charge_e": 1.55}, "top_over_the_lowest_form_eV": {"r²SCAN": 3.84}}, {"hop": 3, "between_forms": ["B", "D"], "atoms_that_move_A": [["Si", 2.62], ["Si", 2.4], ["Zr", 1.87], ["Co", 0.8]], "Zr_at_the_top": {"height_A": 1.02, "neighbours_A": {"Co": [2.45, 2.46, 2.49, 2.83], "Si": [2.59, 2.71, 2.78, 2.95, 2.97, 2.99]}, "next_atom_beyond_those_A": 3.23, "Voronoi_volume_A3": 16.4, "Bader_charge_e": 1.49}, "top_over_its_two_ends_eV": {"r²SCAN": [2.38, 1.36]}, "top_over_the_lowest_form_eV": {"r²SCAN": 3.92}}], "lowest_route_along_[001]": {"hops_in_a_repeat": 20, "repeat_A": {"[001]": 10.63, "[1-30]": 0.0}, "highest_hop": 3, "migration_barrier_eV": {"r²SCAN": 3.92, "PBEsol": 3.51, "RPBE": 3.38}}, "lowest_route_along_[1-30]": {"hops_in_a_repeat": 22, "repeat_A": {"[001]": 0.0, "[1-30]": 8.41}, "highest_hop": 1, "migration_barrier_eV": {"r²SCAN": 3.37, "PBEsol": 2.9, "RPBE": 2.83}}}], "result": {"in the perfect crystal": {"migration_barrier_eV": {"r²SCAN": 1.98, "PBEsol": 1.9, "RPBE": 1.61}}, "along [001]": {"migration_barrier_eV": {"r²SCAN": 3.92, "PBEsol": 3.51, "RPBE": 3.38}}, "along [1-30]": {"migration_barrier_eV": {"r²SCAN": 3.37, "PBEsol": 2.9, "RPBE": 2.83}}, "segregation_energy_eV_negative_if_bound": {"r²SCAN": -3.31, "PBEsol": -2.97, "RPBE": -2.84}, "easiest_top_over_the_lowest_state_in_the_perfect_crystal_eV": {"r²SCAN": 0.06, "PBEsol": -0.07, "RPBE": -0.01}, "easiest_direction_less_the_perfect_crystal_eV": {"r²SCAN": 1.39, "PBEsol": 0.99, "RPBE": 1.22}, "agreement": "The methods agree on the sign. In r²SCAN, PBEsol and RPBE the migration barrier is higher along the boundary. They span 0.40 eV, or 29% of the largest.", "with_the_segregation_energy_counted": {"about": "That difference plus the segregation energy is the change in the activation energy of the flux that this defect carries, while it's dilute and in equilibrium with the perfect crystal. A strongly bound one soon fills its sites, and then gains less. Another defect may carry more.", "easiest_direction_less_the_perfect_crystal_eV": {"r²SCAN": -1.91, "PBEsol": -1.98, "RPBE": -1.62}, "agreement": "The methods agree on the sign. In r²SCAN, PBEsol and RPBE that flux has a lower activation energy along the boundary. They span 0.36 eV, or 18% of the largest."}, "log10_rates": {"about": "The common logarithm of (kT/h) exp(−E/kT), per second, with that migration barrier as E. The prefactor is assumed, and entropies and correlation are left out, so it may be off by a few powers of ten. It's for a defect that is already there.", "at_100_C": {"easiest direction": {"r²SCAN": -32.6, "PBEsol": -26.3, "RPBE": -25.3, "spread": 7.3}, "perfect crystal": {"r²SCAN": -13.9, "PBEsol": -12.8, "RPBE": -8.9, "spread": 5.0}}, "at_400_C": {"easiest direction": {"r²SCAN": -12.1, "PBEsol": -8.6, "RPBE": -8.0, "spread": 4.1}, "perfect crystal": {"r²SCAN": -1.7, "PBEsol": -1.1, "RPBE": 1.1, "spread": 2.8}}}}, "structures": {"of": "Zr in place of Si, with one Si vacancy, at the boundary, relaxed in r²SCAN", "cell_A": [[10.6311, 0.0, 0.0], [0.0, 8.4046, 0.0], [0.0, 0.0, 24.8159]], "boundary_at_z_A": 12.41, "symbols": "Co Co Co Co Co Co Co Co Co Co Si Si Si Si Si Si Si Si Si Si Si Si Si Si Si Si Si Si Si Si Co Co Co Co Co Co Co Co Co Co Co Co Co Co Co Co Co Co Co Co Co Co Co Co Co Co Co Co Co Co Co Co Co Co Co Co Co Co Co Co Co Co Co Co Co Co Co Co Si Si Si Si Si Si Si Si Si Si Si Si Si Si Si Si Si Si Si Si Si Si Si Si Si Si Si Si Si Si Si Si Si Si Si Si Si Si Si Si Si Si Si Si Si Si Si Si Si Si Si Si Si Si Si Si Si Si Si Si Si Si Si Si Si Si Si Si Si Si Si Si Si Si Si Si Si Si Si Si Si Si Si Si Si Si Si Si Si Si Si Si Si Si Zr", "lowest_form_A": [[2.72, 0.79, 0.03], [8.02, 0.85, 0.06], [5.47, 6.51, 1.22], [7.83, 4.4, 1.83], [2.63, 4.32, 1.97], [8.08, 4.06, 22.85], [5.45, 6.57, 23.54], [0.08, 6.29, 23.7], [10.61, 3.74, 24.37], [4.04, 4.79, 24.64], [3.66, 7.07, 0.01], [0.06, 6.96, 0.96], [9.3, 2.71, 1.14], [1.3, 2.67, 1.15], [3.94, 2.69, 1.15], [6.72, 2.5, 1.17], [1.42, 0.26, 1.95], [9.24, 0.24, 1.96], [4.04, 0.05, 1.97], [6.64, 0.03, 1.98], [1.36, 8.12, 22.98], [9.35, 8.11, 22.99], [9.25, 2.19, 23.51], [1.4, 2.17, 23.52], [6.73, 2.35, 23.58], [3.94, 2.54, 23.59], [6.38, 4.64, 24.62], [8.87, 5.31, 24.75], [1.8, 5.15, 24.79], [7.25, 7.15, 24.79], [5.32, 1.77, 2.72], [10.61, 1.85, 2.81], [2.65, 7.71, 3.64], [8.0, 7.72, 3.67], [10.6, 5.18, 4.45], [5.3, 5.14, 4.57], [7.95, 2.66, 5.32], [2.66, 2.64, 5.34], [10.62, 0.13, 6.18], [5.3, 0.12, 6.2], [2.66, 5.99, 7.05], [7.97, 6.02, 7.04], [0.01, 3.51, 7.82], [5.32, 3.48, 7.93], [2.6, 0.9, 8.71], [7.93, 0.95, 8.78], [0.03, 6.98, 9.56], [5.29, 6.78, 9.65], [8.16, 4.35, 10.36], [2.62, 4.22, 10.49], [5.14, 1.87, 11.17], [10.59, 2.04, 11.25], [0.02, 4.63, 12.1], [6.6, 3.62, 12.25], [7.93, 7.62, 12.42], [2.63, 7.51, 12.41], [5.21, 1.86, 13.61], [2.78, 4.07, 14.25], [8.04, 4.1, 14.36], [5.33, 6.65, 15.11], [0.02, 6.63, 15.21], [7.96, 0.72, 16.04], [2.61, 0.75, 15.94], [0.02, 3.27, 16.87], [5.32, 3.3, 16.92], [2.69, 5.8, 17.72], [7.96, 5.78, 17.74], [0.02, 8.29, 18.56], [5.3, 8.29, 18.58], [7.97, 2.4, 19.42], [2.66, 2.38, 19.4], [10.62, 4.89, 20.22], [5.31, 4.91, 20.32], [8.03, 7.48, 21.15], [2.67, 7.46, 21.17], [10.63, 1.37, 21.96], [5.32, 1.63, 22.03], [2.46, 4.04, 22.77], [9.26, 6.0, 2.78], [1.35, 5.99, 2.82], [3.98, 5.96, 2.88], [6.67, 6.0, 3.01], [9.23, 3.53, 3.62], [6.62, 3.48, 3.66], [1.34, 3.5, 3.66], [3.98, 3.47, 3.67], [1.31, 0.98, 4.5], [4.0, 0.97, 4.5], [6.62, 0.96, 4.51], [9.31, 1.0, 4.51], [1.33, 6.85, 5.33], [3.97, 6.84, 5.35], [9.3, 6.86, 5.36], [6.64, 6.86, 5.37], [1.32, 4.34, 6.14], [9.29, 4.34, 6.16], [3.98, 4.3, 6.22], [6.64, 4.32, 6.23], [9.27, 1.81, 7.03], [1.32, 1.8, 7.02], [3.97, 1.79, 7.05], [6.64, 1.8, 7.05], [1.32, 7.67, 7.81], [9.28, 7.72, 7.87], [4.0, 7.67, 7.91], [6.61, 7.67, 7.9], [9.36, 5.22, 8.66], [1.32, 5.16, 8.71], [6.68, 5.15, 8.71], [3.94, 5.12, 8.74], [9.31, 2.63, 9.46], [3.9, 2.61, 9.47], [1.31, 2.64, 9.53], [6.65, 2.73, 9.68], [3.91, 0.12, 10.5], [6.56, 0.1, 10.38], [9.29, 0.23, 10.54], [1.29, 0.22, 10.54], [1.38, 6.08, 11.1], [9.28, 6.17, 11.13], [3.89, 6.01, 11.17], [6.71, 5.87, 11.18], [4.31, 3.82, 12.3], [8.83, 3.22, 12.32], [7.0, 1.34, 12.39], [10.5, 1.58, 13.38], [1.34, 5.75, 13.56], [9.32, 5.8, 13.57], [6.71, 5.72, 13.56], [3.9, 5.93, 13.58], [9.21, 8.21, 14.36], [1.38, 8.16, 14.3], [6.59, 8.38, 14.37], [4.04, 8.39, 14.28], [1.33, 2.52, 15.2], [9.25, 2.44, 15.29], [6.65, 2.47, 15.24], [3.97, 2.44, 15.35], [1.38, 4.94, 16.04], [4.0, 4.96, 16.05], [9.3, 4.95, 16.07], [6.66, 4.96, 16.05], [9.3, 7.46, 16.9], [6.62, 7.45, 16.89], [4.0, 7.49, 16.84], [1.35, 7.46, 16.9], [9.31, 1.57, 17.73], [6.64, 1.58, 17.74], [1.34, 1.56, 17.71], [3.98, 1.56, 17.72], [9.29, 4.08, 18.55], [1.36, 4.1, 18.55], [6.64, 4.11, 18.6], [3.99, 4.1, 18.61], [1.35, 6.6, 19.42], [9.31, 6.61, 19.41], [6.65, 6.62, 19.46], [3.99, 6.61, 19.46], [9.3, 0.72, 20.22], [1.36, 0.69, 20.24], [6.63, 0.73, 20.27], [4.01, 0.73, 20.29], [1.28, 3.17, 21.05], [9.33, 3.19, 21.08], [3.92, 3.26, 21.1], [6.69, 3.26, 21.11], [1.33, 5.76, 21.85], [6.74, 5.72, 21.89], [9.33, 5.74, 21.91], [3.96, 5.67, 22.05], [6.66, 8.32, 22.75], [4.03, 8.32, 22.78], [2.49, 1.75, 12.74]], "top_of_the_easiest_route_A": [[2.72, 0.79, 0.03], [8.02, 0.85, 0.06], [5.47, 6.51, 1.22], [7.83, 4.4, 1.83], [2.63, 4.32, 1.97], [8.08, 4.06, 22.85], [5.45, 6.57, 23.54], [0.08, 6.29, 23.7], [10.61, 3.74, 24.37], [4.04, 4.79, 24.64], [3.66, 7.07, 0.01], [0.06, 6.96, 0.96], [9.3, 2.71, 1.14], [1.3, 2.67, 1.15], [3.94, 2.69, 1.15], [6.72, 2.5, 1.17], [1.42, 0.26, 1.95], [9.24, 0.24, 1.96], [4.04, 0.05, 1.97], [6.64, 0.03, 1.98], [1.36, 8.12, 22.98], [9.35, 8.11, 22.99], [9.25, 2.19, 23.51], [1.4, 2.17, 23.52], [6.73, 2.35, 23.58], [3.94, 2.54, 23.59], [6.38, 4.64, 24.62], [8.87, 5.31, 24.75], [1.8, 5.15, 24.79], [7.25, 7.15, 24.79], [5.31, 1.78, 2.72], [10.6, 1.86, 2.8], [2.65, 7.74, 3.63], [7.99, 7.75, 3.67], [10.59, 5.22, 4.43], [5.29, 5.18, 4.56], [7.92, 2.7, 5.32], [2.65, 2.69, 5.33], [10.6, 0.2, 6.15], [5.28, 0.2, 6.19], [2.63, 6.07, 7.02], [7.92, 6.09, 6.99], [-0.01, 3.6, 7.8], [5.27, 3.57, 7.95], [2.58, 1.04, 8.73], [7.92, 1.04, 8.78], [-0.07, 7.14, 9.46], [5.26, 6.89, 9.61], [8.12, 4.48, 10.31], [2.49, 4.44, 10.5], [5.16, 1.92, 11.17], [10.54, 2.07, 11.29], [-0.07, 4.62, 11.74], [6.58, 3.74, 12.11], [7.86, 7.65, 12.46], [2.61, 7.72, 12.3], [5.3, 2.27, 13.67], [2.92, 3.6, 14.13], [7.92, 3.97, 14.32], [5.41, 6.56, 15.23], [0.01, 6.44, 15.21], [8.01, 0.62, 16.1], [2.59, 0.63, 16.16], [0.04, 3.12, 16.85], [5.35, 3.19, 16.98], [2.72, 5.66, 17.72], [8.0, 5.68, 17.77], [0.04, 8.2, 18.58], [5.35, 8.21, 18.65], [8.0, 2.34, 19.45], [2.67, 2.32, 19.44], [10.64, 4.84, 20.21], [5.32, 4.86, 20.34], [8.04, 7.44, 21.17], [2.68, 7.41, 21.18], [10.64, 1.36, 21.97], [5.32, 1.61, 22.05], [2.46, 4.03, 22.78], [9.24, 6.02, 2.77], [1.36, 6.01, 2.81], [3.96, 5.98, 2.87], [6.67, 6.02, 3.0], [9.23, 3.55, 3.61], [6.6, 3.5, 3.65], [1.32, 3.53, 3.65], [3.98, 3.49, 3.66], [1.31, 1.02, 4.49], [3.98, 1.01, 4.49], [6.61, 1.01, 4.5], [9.28, 1.04, 4.5], [1.3, 6.9, 5.32], [3.97, 6.9, 5.34], [9.29, 6.91, 5.33], [6.6, 6.92, 5.35], [1.31, 4.4, 6.12], [9.25, 4.4, 6.14], [3.95, 4.36, 6.21], [6.61, 4.37, 6.23], [9.26, 1.89, 7.02], [1.29, 1.88, 6.99], [3.95, 1.88, 7.06], [6.6, 1.88, 7.06], [1.32, 7.79, 7.79], [9.2, 7.81, 7.79], [3.95, 7.77, 7.88], [6.59, 7.76, 7.89], [9.32, 5.32, 8.62], [1.26, 5.3, 8.66], [6.65, 5.25, 8.68], [3.9, 5.23, 8.73], [9.29, 2.75, 9.47], [3.85, 2.76, 9.54], [1.26, 2.76, 9.52], [6.64, 2.83, 9.66], [3.9, 0.22, 10.41], [6.55, 0.18, 10.4], [9.22, 0.33, 10.55], [1.26, 0.37, 10.5], [1.29, 6.34, 10.96], [9.19, 6.31, 11.07], [3.88, 6.14, 11.18], [6.64, 5.97, 11.17], [4.23, 3.85, 12.17], [1.67, 3.05, 12.24], [8.8, 3.27, 12.26], [3.63, 1.22, 12.76], [6.95, 1.4, 12.47], [10.52, 1.36, 13.36], [9.32, 5.64, 13.52], [6.68, 5.7, 13.55], [4.07, 6.56, 13.59], [9.2, 8.06, 14.39], [6.57, 8.34, 14.42], [1.44, 8.15, 14.37], [1.36, 2.28, 15.18], [9.28, 2.35, 15.21], [6.73, 2.33, 15.4], [4.03, 2.17, 15.46], [1.39, 4.78, 16.1], [4.0, 4.83, 15.96], [9.26, 4.8, 16.05], [6.67, 4.87, 16.1], [9.34, 7.34, 16.92], [6.66, 7.36, 16.96], [4.04, 7.38, 16.9], [1.33, 7.3, 16.9], [9.33, 1.47, 17.76], [6.67, 1.48, 17.8], [1.34, 1.49, 17.79], [4.02, 1.46, 17.81], [9.33, 3.98, 18.55], [1.35, 3.99, 18.57], [6.67, 4.04, 18.64], [4.01, 4.01, 18.63], [1.38, 6.52, 19.42], [9.32, 6.54, 19.44], [6.68, 6.54, 19.48], [4.0, 6.53, 19.46], [9.33, 0.66, 20.23], [1.36, 0.63, 20.27], [6.65, 0.69, 20.31], [4.03, 0.68, 20.32], [1.29, 3.13, 21.07], [9.34, 3.15, 21.1], [3.93, 3.22, 21.12], [6.71, 3.22, 21.13], [1.32, 5.73, 21.85], [6.73, 5.69, 21.9], [9.35, 5.7, 21.92], [3.97, 5.64, 22.06], [6.67, 8.31, 22.76], [4.03, 8.31, 22.79], [1.51, 5.5, 13.43]]}, "notes_on_the_results": {"doubts": ["For Zr in place of Si, with one Si vacancy, at the boundary: its highest hop along [001] moves 4 atoms at once, by 7.7 Å in all, in a cell only 8.4 Å wide, so its barrier may depend on that width."]}, "run_times": ["search for forms and paths on the learned potential PET-MAD, 2 runs (95 to 173 atoms): 31 to 18,172 s each on 16 vCPUs (AMD EPYC 9755).", "r²SCAN relaxations of forms, paths and saddles in the DFT code, 22 runs (95 to 173 atoms): 10 to 216 s each on one H100.", "force constants on the learned potential PET-MAD, from which DFT's optimiser starts, 19 runs (95 to 173 atoms): 48 to 723 s each on 8 vCPUs (AMD EPYC 9755).", "search for forms and paths on the learned potential PET-MAD, 17 runs (95 to 173 atoms): 1 to 3,641 s each on 8 vCPUs (AMD EPYC 9755).", "r²SCAN single point, with a search for lower electronic states, in the DFT code, 9 runs (95 to 173 atoms): 42 to 77 s each on one H100.", "PBEsol stresses of the perfect crystal, for its lattice, in the DFT code (3 atoms): 6 s on 16 vCPUs (AMD EPYC).", "PBEsol single point, with a search for lower electronic states, in the DFT code, 3 runs (173 atoms): 21 to 34 s each on one H100.", "RPBE stresses of the perfect crystal, for its lattice, in the DFT code (3 atoms): 6 s on 16 vCPUs (AMD EPYC).", "RPBE single point, with a search for lower electronic states, in the DFT code, 3 runs (173 atoms): 22 to 37 s each on one H100.", "r²SCAN single point, with a search for lower electronic states, in the DFT code (174 atoms): 42 s on one H200.", "PBEsol single point, with a search for lower electronic states, in the DFT code (174 atoms): 25 s on one H200.", "RPBE single point, with a search for lower electronic states, in the DFT code (174 atoms): 19 s on one H200.", "r²SCAN relaxations of forms, paths and saddles in the DFT code, 5 runs (95 atoms): 344 to 1,151 s each on 8 vCPUs (AMD EPYC 9755).", "r²SCAN single point, with a search for lower electronic states, in the DFT code, 5 runs (95 to 96 atoms): 340 to 936 s each on 8 vCPUs (AMD EPYC, AMD EPYC 9755).", "r²SCAN single point, with a search for lower electronic states, in the DFT code, in which at least one calculation stopped for want of memory (95 atoms): 882 s on 8 vCPUs (AMD EPYC 9755).", "PBEsol single point, with a search for lower electronic states, in the DFT code, 3 runs (95 to 96 atoms): 149 to 285 s each on 8 vCPUs (AMD EPYC, AMD EPYC 9755).", "RPBE single point, with a search for lower electronic states, in the DFT code, 3 runs (95 to 96 atoms): 137 to 385 s each on 8 vCPUs (AMD EPYC, AMD EPYC 9755)."]}